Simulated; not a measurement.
{"formula": "TiIr4Ga3", "space_group": "Pmma", "property": "orbital make-up of the electronic states", "method": {"name": "r²SCAN, with Löwdin's projections of the states", "program": "our DFT code", "known_error": "In our tests on 61 crystals, our DFT code and VASP agreed within 0.05 eV on a centre and 1 point on a share nine times in ten, but another choice of orbitals often changes a share by 10 to 60% of itself, and typically moves a centre by 0.1 eV, or by 0.3 for an early metal's d and 0.7 for a metal's p."}, "notes": ["Our DFT code projects the states on free atoms' orbitals, made orthogonal by Löwdin's method, and our own script averages over energy, so counts and shares are approximate.", "A shell's centre is the mean energy of the middle 80% of its filled states, over all its element's atoms, and its marks are the means around their 10% and 90% points. Its count includes its share of the bonds, so a formally empty shell has one too.", "Energies are from the Fermi level, and states are counted down to −12 eV, or −17 for Ti 3d, Ga 4s and Ga 4p. A shell may have gaps between its marks, so its centre is a mean and needn't be a level. Weight in a distant band can pull a mark far out, and the centre too.", "Densities of states are of both spins, and are converged to about 5%, except beside narrow peaks and in dips. Those at the Fermi level are averaged over about 0.1 eV, so beside a steep edge they take in its tail.", "The rest of the states lies in shells that aren't named, such as most elements' outer s, or in no orbital, as between the atoms. Most metals' empty p shells aren't projected on, so their neighbours' counts and shares take in part of that weight.", "These states are calculated without spin–orbit coupling, which would split Ir 5d."], "caution": "The crystal's structure or ground state is in some doubt; see the notes after the results.", "structure": {"cell": {"a": 8.758, "b": 5.835, "c": 4.422}, "sites": [["Ti", "2a", 0, 0, 0], ["Ir", "4h", 0, 0.2526, 0.5], ["Ir", "4k", 0.25, 0.2545, 0.0571], ["Ga", "2b", 0, 0.5, 0], ["Ga", "2e", 0.25, 0, 0.5511], ["Ga", "2f", 0.25, 0.5, 0.5485]], "relaxed_in": "r²SCAN", "starting_structure": "a calculated one from the Alexandria database"}, "values": {"filled_shells": {"Ti 3d": {"electrons_per_atom": 2.8, "centre_eV": -3.3, "lower_mark_eV": -6.1, "upper_mark_eV": -0.8}, "Ir 5d": {"electrons_per_atom": 8.1, "centre_eV": -3.52, "lower_mark_eV": -6.0, "upper_mark_eV": -1.5}, "Ga 4s": {"electrons_per_atom": 1.0, "centre_eV": -8.46, "lower_mark_eV": -10.9, "upper_mark_eV": -4.0}, "Ga 4p": {"electrons_per_atom": 2.3, "centre_eV": -5.13, "lower_mark_eV": -9.1, "upper_mark_eV": -1.9}}, "states_at_the_fermi_level_per_eV_per_atom": 0.4, "mean_states_per_eV_per_atom_in_ranges_from_the_fermi_level": {"−1.5 to 0 eV": 0.36, "−0.3 to 0 eV": 0.41, "0 to 0.3 eV": 0.41, "0 to 1.5 eV": 0.6}, "shares_at_the_fermi_level_percent": {"Ir 5d": 67, "Ga 4p": 11, "Ti 3d": 10, "Ga 4s": 3, "the rest": 8}, "states_at_the_fermi_level_per_eV_per_atom_of_its_element": {"Ti 3d": 0.32, "Ir 5d": 0.54, "Ga 4s": 0.037, "Ga 4p": 0.12}}, "ground_state": {"method": "r²SCAN", "program": "our DFT code", "energy_above_hull_meV_per_atom": 55, "magnetic_order": "none"}, "notes_on_the_results": {"notes": ["Within 1.5 eV of the Fermi level the density of states, per eV and atom and averaged over about 0.1 eV, is highest (1.34) at the upper end of that range. Within 1.5 eV of the Fermi level it is lowest (0.22) at −0.60 eV.", "The remaining notes are on the crystal's structure and ground state.", "Started from a learned potential's guess instead, DFT relaxes the crystal into another form, with space group P4/mmm and 14.10 Å³ per atom, which is 24 meV per atom lower, and which the energy above the hull doesn't count."]}, "run_times": {"this_property": ["Our DFT code, r²SCAN single point with density of states (16 atoms, 192 k-points, 1,320-point k-mesh for the density of states): 68 s on 16 vCPUs (Intel Xeon)."]}}